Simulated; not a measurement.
{"formula": "Cs3V2Cl9", "space_group": "P6_3/mmc", "property": "band gap", "method": {"name": "HSE06, without phonons or spin–orbit coupling", "program": "dft", "known_error": "In our tests on 44 magnetic insulators of 3d metals, HSE06 missed the measured gap, mostly an edge of absorption, by 0.7 eV on average, and was usually too wide."}, "notes": ["Those differ slightly, which adds to the error of any difference between the runs, and can by itself fail a check.", "Excitations within a partly filled d shell can absorb light far below this gap.", "The remaining notes are on the crystal's structure and ground state.", "r²SCAN+U+rVV10 can choose the wrong magnetic order, or give one to a crystal that really has none."], "caution": "The crystal's structure or ground state is in some doubt; see the notes after the results.", "values": {"band_gap_eV": 2.77, "gap_type": "indirect", "valence_top_at": "M", "conduction_bottom_at": "Γ", "least_direct_gap_eV": 2.9, "least_direct_gap_at": "Γ", "sizes_of_the_largest_moments_within_atomic_spheres_μB": {"V": 1.71}}, "structure": {"cell": {"a": 7.19, "c": 17.747}, "sites": [["Cs", "2b", 0, 0, 0.25], ["Cs", "4f", "1/3", "2/3", 0.0799], ["V", "4f", "1/3", "2/3", 0.6569], ["Cl", "6h", 0.5152, 0.0304, 0.25], ["Cl", "12k", 0.1748, 0.3496, 0.5899]], "relaxed_in": "r²SCAN+U+rVV10 (U = 1 eV on V)", "starting_structure": "a calculated one from the Materials Project"}, "ground_state": {"method": "r²SCAN+U+rVV10", "program": "dft", "energy_above_hull_meV_per_atom": 0, "band_gap_eV": 1.41, "magnetic_order": "antiferromagnetic", "kind_of_order_is_decided_in_this_method": false}, "notes_on_the_results": {"notes": ["The remaining notes are on the crystal's structure and ground state.", "The magnetic order is undecided, since the lowest states are too close to rank with confidence.", "The gap depends on the order: in r²SCAN+U+rVV10 and on the same k-points, another state, with a net moment of 4.0 μB per formula unit, has a gap that is 0.28 eV narrower."]}, "run_times": {"this_property": ["HSE06 single point with band energies, with its SCF unconverged, 2 runs (28 atoms, 18 k-points, bands at 3 k-points, spin-polarised): 2.1 to 3.9 min each on 32 vCPUs (AMD EPYC).", "PBEsol+U single point (28 atoms, 4 k-points, spin-polarised): 29 s on 4 vCPUs (AMD EPYC).", "PBEsol+U search for the lowest filling of the orbitals (28 atoms, 4 k-points, spin-polarised, light settings): 73 s on 4 vCPUs (AMD EPYC).", "PBEsol+U single point (28 atoms, 4 k-points, spin-polarised): 19 s on 4 vCPUs (AMD EPYC).", "HSE06 single point with band energies (28 atoms, 18 k-points, bands at 3 k-points, spin-polarised): 7.0 min on 32 vCPUs (AMD EPYC).", "Together these used 7.1 vCPU-hours."]}}